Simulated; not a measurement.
{"formula": "SnS2", "space_group": "P-3m1", "property": "the optical frequencies, with the atoms that move in each", "method": {"name": "lattice dynamics at Γ, starting from the crystal as relaxed in revPBE", "program": "our DFT code", "run_in": "revPBE", "as_run": ["Our DFT code calculated the vibrations at Γ by perturbation theory in revPBE, for the relaxed crystal."], "in_general": "The harmonic frequencies at the zone centre of the primitive cell are calculated in the ground state's own method and magnetic order, for a metal or an insulator. They leave out the longitudinal shift, anharmonicity and the rest of the zone, so they can't show that a crystal is stable. Against 15 or more crystals' measurements, r²SCAN's and HSE06's highest frequency was typically 2 or 3% off, more if soft. Our DFT code gives the force constants, or VASP the forces on displaced atoms, from which our own scripts take them. The scripts impose the crystal's symmetry and the acoustic sum rule, and find the modes."}, "notes": ["Our DFT code calculated the vibrations at Γ by perturbation theory in revPBE, for the relaxed crystal."], "caution": "Some of these results are doubtful; see the notes after them.", "values": {"lowest_optical_vibration_at_Γ_in_cm⁻¹": 184, "highest_vibration_at_Γ_without_the_longitudinal_shift_in_cm⁻¹": 333}, "structure": {"cell": {"a": 3.729, "c": 8.588}, "sites": [["Sn", "1a", 0, 0, 0], ["S", "2d", "1/3", "2/3", 0.1723]], "relaxed_in": "revPBE", "starting_structure": "a measured one from the Crystallography Open Database"}, "notes_on_the_results": {"notes": ["Optical vibrations at Γ in cm⁻¹, each with the element that has the largest share of its kinetic energy: 184 (×2, 100% S), 188 (×2, 65% S), 290 (100% S), 333 (65% S). In a polar crystal these are the transverse frequencies.", "Each element's frequency in cm⁻¹, if one of its atoms moved in every primitive cell, all in step, with the other atoms held, as a root mean square over sites and directions: Sn 146 and S 212. That leaves out the forces between an atom and its own copies, the nearest 3.7 Å away, so an atom that moved alone could be far faster. The root mean square of all the frequencies at Γ, with the three acoustic ones as zero, is 193 cm⁻¹."], "on_the_method": {"caveats": ["Its layers, chains or molecules are all but unbound in this functional, so its volume probably depends on where the relaxation stopped."]}}, "run_times": {"this_calculation": ["Our DFT code, revPBE DFPT Γ-point phonons with their ground state (3 atoms, 196 k-points): 8 s on 4 vCPUs (Intel Xeon)."]}}